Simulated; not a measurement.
{"formula": "BaSn2Bi", "space_group": "Cm", "property": "relaxed structure and formation energy", "method": {"name": "r²SCAN+rVV10", "program": "dft", "known_error": "On compounds with a large volume per atom in our tests, it missed measured formation enthalpies by 0.06 eV per atom and volumes by 1.7% on average. Its competing phases and elements may have used any of our builds. Put on one zero, their energies agreed within 0.13 meV per atom in nine of ten, but about one magnetic run in fifty ended in another state."}, "notes": ["The values with spin–orbit coupling rest on a further run, with no atom moved. All the others leave it out.", "The hull is built from a list of measured and predicted phases of these elements, in the same method. Most of those were relaxed by a learned potential and then loosely by DFT, which in a few left the potential's cell as it was.", "Without spin–orbit coupling, which lowers free atoms of Tl, Pb, Bi and Po, the cohesive energy is too high.", "The states at the Fermi level are averaged over about 0.1 eV.", "A label such as Ba1 counts that element's sites, in the structure's order.", "The formation energy is relative to bcc Ba, grey Sn and rhombohedral Bi.", "Our list of phases has no other structure of this formula, so none was compared."], "values": {"formation_energy_eV_per_atom": -0.545, "energy_above_hull_meV_per_atom": 33, "cohesive_energy_eV_per_atom": 3.47, "band_gap_eV": 0.0, "states_at_fermi_level_per_eV_per_atom": 0.45, "unenhanced_sommerfeld_coefficient_mJ_per_K2_per_mol_of_atoms": 1.06, "density_g_per_cm3": 7.47, "volume_Å3_per_atom": 32.42, "magnetic_order": "none", "formation_energy_with_spin_orbit_eV_per_atom": -0.549, "band_gap_with_spin_orbit_eV": 0.0, "states_at_fermi_level_with_spin_orbit_per_eV_per_atom": 0.48, "dimensions_of_bonding": 3, "is_polar": true, "nearest_neighbours_Å": {"Sn–Sn": 2.96, "Sn–Bi": 3.24, "Ba–Sn": 3.53, "Ba–Bi": 3.58}, "neighbours": {"Ba1": "7 Bi at 3.64 to 3.73 Å and 5 Sn (3 at 3.67 and 2 at 3.76 Å) [cuboctahedron]", "Ba2": "11 Sn at 3.53 to 3.71 Å and 1 Bi at 3.58 Å [distorted anticuboctahedron]", "Ba3": "3 Bi (1 at 3.62 and 2 at 3.63 Å) and 9 Sn (2 at 3.65, 4 at 3.67 and 3 at 3.69 Å) [anticuboctahedron]", "Ba4": "7 Sn at 3.56 to 3.68 Å and 5 Bi (1 at 3.65, 2 at 3.66 and 2 at 3.68 Å) [cuboctahedron]", "Sn1": "6 Sn (2 at 2.96, 2 at 3.32 and 2 at 3.52 Å, the nearest two 60° apart) and 4 Ba (1 at 3.56 and 3 at 3.69 Å)", "Sn2 and Sn3": "4 Sn at 2.98 to 3.32 Å, 2 Bi at 3.38 to 3.46 Å and 4 Ba at 3.53 to 3.69 Å", "Sn4": "3 Sn (1 at 3.16, 1 at 3.51 and 1 at 3.52 Å), 3 Bi (1 at 3.24, 1 at 3.38 and 1 at 3.41 Å) and 4 Ba at 3.64 to 3.76 Å", "Sn5": "5 Sn at 2.96 to 3.51 Å, 1 Bi at 3.47 Å and 4 Ba at 3.63 to 3.71 Å", "Bi1": "4 Sn (2 at 3.24 and 2 at 3.47 Å), 2 Bi at 3.54 Å and 4 Ba (1 at 3.58, 2 at 3.66 and 1 at 3.73 Å)", "Bi2": "4 Sn (2 at 3.38 and 2 at 3.46 Å), 4 Bi (2 at 3.62 and 2 at 3.70 Å) and 4 Ba (1 at 3.62, 1 at 3.65 and 2 at 3.66 Å)", "Bi3": "3 Sn (1 at 3.38, 1 at 3.40 and 1 at 3.41 Å), 5 Bi at 3.54 to 3.72 Å and 4 Ba at 3.63 to 3.68 Å"}, "lowest_mixture_of_other_formulas": [{"formula": "BaBi2", "space_group": "P2_1/m", "share_of_atoms": 0.375, "formation_energy_eV_per_atom": -0.817, "structure_is_by_analogy": true}, {"formula": "BaSn2", "space_group": "P-3m1", "share_of_atoms": 0.375, "formation_energy_eV_per_atom": -0.726, "structure_is_from": "the Materials Project"}, {"formula": "Sn", "share_of_atoms": 0.25}], "energy_above_that_mixture_meV_per_atom": 33}, "structure": {"cell": {"a": 12.665, "b": 7.304, "c": 11.951, "beta": 110.19}, "sites": [["Ba", "2a", 0, 0, 0], ["Ba", "2a", 0.1514, 0, 0.4636], ["Ba", "2a", 0.4155, 0, 0.2541], ["Ba", "2a", 0.572, 0, 0.7229], ["Sn", "2a", 0.6924, 0, 0.4942], ["Sn", "2a", 0.8811, 0, 0.2402], ["Sn", "4b", 0.1757, 0.296, 0.2406], ["Sn", "4b", 0.3182, 0.2161, 0.7429], ["Sn", "4b", 0.3933, 0.2964, 0.491], ["Bi", "2a", 0.0924, 0, 0.7355], ["Bi", "2a", 0.4906, 0, 0.988], ["Bi", "4b", 0.2472, 0.2548, 0.992]], "relaxed_in": "r²SCAN+rVV10", "before_relaxation": {"source": "a calculated one from the Materials Project", "space_group": "Cm", "cell": {"a": 12.672, "b": 7.311, "c": 12.231, "beta": 110.21}, "sites": [["Ba", "2a", 0, 0, 0], ["Ba", "2a", 0.1567, 0, 0.4712], ["Ba", "2a", 0.4147, 0, 0.2462], ["Ba", "2a", 0.572, 0, 0.7189], ["Sn", "2a", 0.6901, 0, 0.4871], ["Sn", "2a", 0.8832, 0, 0.236], ["Sn", "4b", 0.1751, 0.2934, 0.2359], ["Sn", "4b", 0.327, 0.245, 0.7336], ["Sn", "4b", 0.3953, 0.2931, 0.4841], ["Bi", "2a", 0.0825, 0, 0.7358], ["Bi", "2a", 0.4873, 0, 0.979], ["Bi", "4b", 0.244, 0.2483, 0.9836]]}}, "notes_on_the_results": {"notes": ["DFT reaches this structure both by itself and after a learned potential has taken the relaxation's first steps. No distortion of lower symmetry was looked for, except any that an order of spins or orbitals brings, so the crystal may be unstable against one.", "No lower state came from starting with parallel or opposed spins."]}, "run_times": {"relaxation_and_ground_state": ["The learned potential PET-MAD, first guess at the structure, which DFT may not use (16 atoms): 12 s on 4 vCPUs (Intel Xeon).", "r²SCAN+rVV10 single point, 10 runs (16 atoms): from 24 s (24 k-points, spin-polarised) to 2.2 min (72 k-points, spin-polarised, light settings) on 4 vCPUs, summing to 9.5 min.", "r²SCAN+rVV10 single point (16 atoms, 72 k-points, spin-polarised, light settings): 4 s on one H100 GPU.", "r²SCAN+rVV10 single point, 2 runs (spin-polarised, light settings): 22 s (16 atoms, 72 k-points) and 26 s (32 atoms, 36 k-points) on 16 vCPUs (AMD EPYC).", "r²SCAN+rVV10 relaxation, 2 runs (16 atoms): 41 s (75 k-points, 7 steps) and 52 s (192 k-points, 6 steps) on 16 vCPUs (AMD EPYC).", "r²SCAN+rVV10 relaxation (16 atoms, 30 k-points, 8 steps): 64 s on 4 vCPUs (AMD EPYC 9R45).", "r²SCAN+rVV10 single point with band energies (16 atoms, 98 k-points, bands at 149 k-points): 2.2 min on 16 vCPUs (AMD EPYC).", "r²SCAN+rVV10 single point with density of states (16 atoms, 32 k-points, 256-point k-mesh for the density of states): 40 s on 16 vCPUs (AMD EPYC).", "r²SCAN+rVV10+SOC single point with density of states (16 atoms, 32 k-points, 256-point k-mesh for the density of states): 73 s on 16 vCPUs (AMD EPYC).", "Together these used 2.4 vCPU-hours and 4 s of an H100."]}}